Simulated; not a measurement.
{"formula": "LiPbMnCl6", "space_group": "P-31c", "property": "Bader charges", "method": {"name": "r²SCAN+U (U = 1.7 eV on Mn), with Bader's analysis of the density", "program": "our DFT code", "known_error": "In our tests on over 100 crystals, our DFT code's and VASP's mean charges of an element differed by 0.01 e in the median, and by about 0.3 e at most, in perchlorates, where our DFT code's match a calculation with all the electrons."}, "notes": ["A Bader charge is not an oxidation state: in a salt it's usually smaller, and in an alloy it also counts how the atoms share the space.", "Our own script averages the atoms' charges, and gives any maximum of the density on a bond between two like atoms of a non-metal or metalloid to those atoms.", "Electrons between the atoms, as in an electride, count as an atom's unless the density has a maximum there.", "The values leave out spin–orbit coupling.", "The remaining notes are on the crystal's structure and ground state.", "r²SCAN+U can choose the wrong magnetic order, or give one to a crystal that really has none."], "caution": "The crystal's structure or ground state is in some doubt; see the notes after the results.", "values": {"mean_charges_e": {"Li": 0.91, "Pb": 1.41, "Mn": 1.58, "Cl": -0.65}, "mean_basin_volumes_Å3": {"Li": 3.6, "Pb": 23.6, "Mn": 9.9, "Cl": 30.2}}, "structure": {"cell": {"a": 6.433, "c": 12.224}, "sites": [["Li", "2c", "1/3", "2/3", 0.25], ["Pb", "2b", 0, 0, 0], ["Mn", "2d", "2/3", "1/3", 0.25], ["Cl", "12i", 0.0137, 0.3682, 0.6361]], "relaxed_in": "r²SCAN+U (U = 1.7 eV on Mn)", "starting_structure": "a calculated one from the Alexandria database"}, "ground_state": {"method": "r²SCAN+U", "program": "our DFT code", "energy_above_hull_meV_per_atom": 43, "magnetic_order": "ferromagnetic"}, "notes_on_the_results": {"notes": ["The remaining notes are on the crystal's structure and ground state.", "The Mn ions lie on a symmetry axis and, by a rough count from the net moment, may have their d level partly filled. Uniform strains that split it led to no clearly lower state, but no run started from a Jahn–Teller distortion that alternates from ion to ion. So r²SCAN+U could have missed a gap that needs such a distortion, or an order of the orbitals or charges.", "The crystal comes out as a metal with its U, which suits insulators: a U favours moments, and an order of charges or orbitals that would open a gap can be missed."]}, "run_times": {"this_property": ["Our DFT code, r²SCAN+U single point with Bader charges (18 atoms, 256 k-points, spin-polarised): 60 s on 16 vCPUs (Intel Xeon)."]}}